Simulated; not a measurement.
{"formula": "Hf3VRu4", "space_group": "P4/mmm", "property": "relaxed structure and formation energy", "method": {"name": "r²SCAN", "program": "dft", "known_error": "On magnetic metals in our tests, it missed measured formation enthalpies by 0.08 eV per atom and volumes by 2% on average. Its competing phases and elements may have used any of our builds. Put on one zero, their energies agreed within 0.13 meV per atom in nine of ten, but about one magnetic run in fifty ended in another state."}, "notes": ["A learned potential took the relaxation's first steps, and DFT finished it. No distortion of lower symmetry was looked for, except any that an order of spins or orbitals brings, so the crystal may be unstable against one.", "The values with spin–orbit coupling rest on a further run, with no atom moved and the spins started along c. All the others leave it out.", "The hull is built from a list of measured and predicted phases of these elements, in the same method. Most of those were relaxed by a learned potential and then loosely by DFT, which in a few left the potential's cell as it was.", "In our tests the cohesive energies of 22 transition metals missed by 0.4 eV per atom on average, and a compound carries its elements' errors in proportion.", "The states at the Fermi level are averaged over about 0.1 eV.", "A label such as Hf1 counts that element's sites, in the structure's order.", "The formation energy is relative to hcp Hf, bcc V and hcp Ru.", "Our list of phases has no other structure of this formula, so none was compared.", "r²SCAN can give a metal moments that are too large, or that the real one lacks, and can choose the wrong order."], "structure": {"cell": {"a": 3.189, "c": 12.611}, "sites": [["Hf", "1a", 0, 0, 0], ["Hf", "2g", 0, 0, 0.2587], ["V", "1b", 0, 0, 0.5], ["Ru", "2h", 0.5, 0.5, 0.1285], ["Ru", "2h", 0.5, 0.5, 0.3854]], "relaxed_in": "r²SCAN", "before_relaxation": {"source": "a calculated one from the Alexandria database", "space_group": "P4/mmm", "cell": {"a": 3.196, "c": 12.701}, "sites": [["Hf", "1a", 0, 0, 0], ["Hf", "2g", 0, 0, 0.2581], ["V", "1b", 0, 0, 0.5], ["Ru", "2h", 0.5, 0.5, 0.1286], ["Ru", "2h", 0.5, 0.5, 0.3866]]}}, "values": {"formation_energy_eV_per_atom": -0.678, "energy_above_hull_meV_per_atom": 52, "cohesive_energy_eV_per_atom": 6.8, "band_gap_eV": 0.0, "states_at_fermi_level_per_eV_per_atom": 0.25, "unenhanced_sommerfeld_coefficient_mJ_per_K2_per_mol_of_atoms": 0.6, "density_g_per_cm3": 12.83, "volume_Å3_per_atom": 16.03, "magnetic_order": "antiferromagnetic", "kind_of_order_is_decided_in_this_method": true, "net_moment_μB_per_formula_unit": 0.0, "formation_energy_with_spin_orbit_eV_per_atom": -0.685, "band_gap_with_spin_orbit_eV": 0.0, "states_at_fermi_level_with_spin_orbit_per_eV_per_atom": 0.25, "dimensions_of_bonding": 3, "is_polar": false, "nearest_neighbours_Å": {"V–Ru": 2.68, "Hf–Ru": 2.76}, "neighbours": {"Hf1": "8 Ru at 2.78 Å and 6 Hf (4 at 3.19 and 2 at 3.26 Å)", "Hf2": "8 Ru (4 at 2.76 and 4 at 2.79 Å), 1 V at 3.04 Å and 5 Hf (4 at 3.19 and 1 at 3.26 Å)", "V": "8 Ru at 2.68 Å, 2 Hf at 3.04 Å and 4 V at 3.19 Å", "Ru1": "8 Hf (4 at 2.78 and 4 at 2.79 Å) and 6 Ru (4 at 3.19 and 2 at 3.24 Å)", "Ru2": "4 V at 2.68 Å, 4 Hf at 2.76 Å and 6 Ru (1 at 2.89, 4 at 3.19 and 1 at 3.24 Å)"}, "lowest_mixture_of_other_formulas": [{"formula": "HfRu", "space_group": "Pm-3m", "share_of_atoms": 0.75, "formation_energy_eV_per_atom": -0.864, "structure_is_from": "the Materials Project"}, {"formula": "V5Ru3", "space_group": "Cmmm", "share_of_atoms": 0.125, "formation_energy_eV_per_atom": -0.367, "structure_is_from": "Alexandria"}, {"formula": "V3Ru5", "space_group": "Pbam", "share_of_atoms": 0.125, "formation_energy_eV_per_atom": -0.29, "structure_is_by_analogy": true}], "energy_above_that_mixture_meV_per_atom": 52}, "notes_on_the_results": {"notes": ["Its electrons could fill whole bands, but these overlap the next by at least 0.79 eV."]}, "run_times": {"relaxation_and_ground_state": ["The learned potential PET-OMat, first guess at the structure, which DFT may not use (8 atoms): 12 s on 4 vCPUs (AMD EPYC).", "r²SCAN single point, 8 runs: from 13 s (8 atoms, 324 k-points, light settings) to 43 s (16 atoms, 162 k-points, spin-polarised, light settings) on 4 vCPUs (Intel Xeon), summing to 3.2 min.", "r²SCAN single point, 9 runs (spin-polarised): from 8 s (16 atoms, 200 k-points, light settings) to 3.0 min (32 atoms, 256 k-points) on 16 vCPUs, summing to 9.6 min.", "r²SCAN relaxation, 3 runs (spin-polarised, 5 steps): from 19 s (8 atoms, 288 k-points) to 2.6 min (32 atoms, 84 k-points) on 16 vCPUs (Intel Xeon), summing to 4.2 min.", "r²SCAN single point with band energies, 3 runs (16 atoms, 512 k-points, spin-polarised): from 2.4 min (bands at 169 k-points) to 3.0 min (bands at 47 k-points) on 16 vCPUs (Intel Xeon), summing to 8.3 min.", "r²SCAN single point with density of states (16 atoms, 84 k-points, 672-point k-mesh for the density of states, spin-polarised): 55 s on 16 vCPUs (Intel Xeon).", "r²SCAN+SOC single point with density of states (16 atoms, 84 k-points, 672-point k-mesh for the density of states): 4.1 min on 16 vCPUs (Intel Xeon).", "Together these used 7.4 vCPU-hours."]}}